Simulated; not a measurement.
{"formula": "Zr6RhPt", "space_group": "R-3", "property": "electric field gradients and quadrupole couplings", "method": {"name": "r²SCAN", "program": "dft", "known_error": "These runs use's own PAW data, which differ from the ground state's."}, "notes": ["The gradients are for atoms at rest. Vzz is the tensor's principal value of largest size. A coupling is the size of eQVzz/h, for the isotope's tabulated quadrupole moment Q (Stone, IAEA, INDC(NDS)-0833, 2021).", "Spin–orbit coupling is left out, which can move the gradients at and beside Pt. In our tests it moved some heavy elements' by next to nothing, and Bi's in Bi₂Se₃ by over half.", "We haven't compared a gradient at Pt with measurement, so the known error doesn't cover it."], "caution": "Some of these results are doubtful; see the notes after them.", "values": {"sites": {"Zr": {"Vzz_1e21_V_per_m2": 14.8, "asymmetry": 0.11, "isotope": "91Zr", "quadrupole_coupling_size_MHz": 63.1, "highest_NQR_line_MHz": 18.9}, "Rh": {"Vzz_1e21_V_per_m2": -1.97, "asymmetry": 0.0}, "Pt": {"Vzz_1e21_V_per_m2": -2.53, "asymmetry": 0.0, "Vzz_axis": "along c"}}}, "structure": {"cell": {"a": 7.608, "c": 9.607}, "sites": [["Zr", "18f", 0.0009, 0.2565, 0.7485], ["Rh", "3a", 0, 0, 0], ["Pt", "3b", 0, 0, 0.5]], "relaxed_in": "r²SCAN", "starting_structure": "a calculated one from the Alexandria database"}, "ground_state": {"method": "r²SCAN", "program": "dft", "energy_above_hull_meV_per_atom": 74, "magnetic_order": "none"}, "notes_on_the_results": {"notes": ["By Löwdin's projections in the DFT code, Pt's d orbitals hold 8.84 electrons, and dxy + dx²−y² − (dxz + dyz)/2 − dz² is −0.02, with z along the axis of Vzz. These counts move charge from anions to cations, so they compare only between sites with like neighbours, and to about 0.03 electron. A positive imbalance makes Vzz more positive, but uneven p orbitals, which aren't counted, often outweigh it.", "The gradient at Pt is what is left of large parts that cancel.", "At Zr and Rh, a coarser mesh of k-points may change the gradient by up to a quarter, or by 0.04 × 10²¹ V/m² where it is small."]}, "run_times": {"this_property": ["r²SCAN single point with electric field gradients (8 atoms, 2,662 k-points): 3.7 min on 4 vCPUs (Intel Xeon).", "r²SCAN single point with electric field gradients on a coarser k-mesh as a check (8 atoms, 1,372 k-points): 1.9 min on 4 vCPUs (Intel Xeon).", "r²SCAN single point (8 atoms, 648 k-points): 58 s on 4 vCPUs (Intel Xeon).", "Together these used 26 vCPU-minutes."]}}